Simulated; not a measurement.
{"formula": "(NH4)2In2B2P4O16(OH)2", "space_group": "P-1", "property": "electric field gradients and quadrupole couplings", "method": {"name": "r²SCAN", "program": "dft", "known_error": "In our tests on 74 crystals, 83 quadrupole couplings of various elements lay typically 10% from the measured ones, and within 25% four times in five, though small ones can be far off."}, "notes": ["The gradients are for atoms at rest. Vzz is the tensor's principal value of largest size. A coupling is the size of eQVzz/h, for the isotope's tabulated quadrupole moment Q (Stone, IAEA, INDC(NDS)-0833, 2021). A site's number counts its element's sites in the structure's order.", "Spin–orbit coupling is left out, which can move the gradients at and beside In. In our tests it moved some heavy elements' by next to nothing, and Bi's in Bi₂Se₃ by over half.", "Our tests had no ²H, and no ¹⁴N in a molecule. Where water or a CH₃, NH₃ or NH₄ group turns, a measured coupling is an average, and can be far smaller.", "The remaining notes are on the crystal's structure and ground state.", "The gap in r²SCAN is typically 20 to 30% too narrow, by our tests."], "caution": "Some of these results are doubtful; see the notes after them.", "structure": {"cell": {"a": 5.313, "b": 8.48, "c": 8.444, "alpha": 87.18, "beta": 80.7, "gamma": 86.42}, "sites": [["N", "2i", 0.2165, 0.3447, 0.1088], ["H", "2i", 0.1052, 0.8806, 0.5324], ["H", "2i", 0.0688, 0.2829, 0.0814], ["H", "2i", 0.1463, 0.4517, 0.1544], ["H", "2i", 0.3447, 0.3624, 0.0057], ["H", "2i", 0.3058, 0.282, 0.193], ["In", "2i", 0.2218, 0.8181, 0.21], ["B", "2i", 0.3934, 0.7244, 0.5675], ["P", "2i", 0.2819, 0.932, 0.8109], ["P", "2i", 0.301, 0.4165, 0.6892], ["O", "2i", 0.044, 0.985, 0.7348], ["O", "2i", 0.0499, 0.3603, 0.7791], ["O", "2i", 0.2294, 0.8128, 0.4662], ["O", "2i", 0.2018, 0.8233, 0.9593], ["O", "2i", 0.2478, 0.5955, 0.6542], ["O", "2i", 0.3688, 0.3327, 0.5273], ["O", "2i", 0.4288, 0.0683, 0.8481], ["O", "2i", 0.4643, 0.8296, 0.6846], ["O", "2i", 0.4819, 0.6083, 0.212]], "relaxed_in": "r²SCAN", "starting_structure": "a measured one from the Crystallography Open Database"}, "values": {"sites": {"N": {"Vzz_1e21_V_per_m2": -0.39, "asymmetry": 0.88, "isotope": "14N", "quadrupole_coupling_size_MHz": 0.195, "highest_NQR_line_MHz": 0.189}, "H1": {"Vzz_1e21_V_per_m2": 3.83, "asymmetry": 0.14, "isotope": "2H", "quadrupole_coupling_size_MHz": 0.264, "highest_NQR_line_MHz": 0.207}, "H2": {"Vzz_1e21_V_per_m2": 2.67, "asymmetry": 0.01, "isotope": "2H", "quadrupole_coupling_size_MHz": 0.185, "highest_NQR_line_MHz": 0.139}, "H3": {"Vzz_1e21_V_per_m2": 2.86, "asymmetry": 0.02, "isotope": "2H", "quadrupole_coupling_size_MHz": 0.198, "highest_NQR_line_MHz": 0.149}, "H4": {"Vzz_1e21_V_per_m2": 2.94, "asymmetry": 0.02, "isotope": "2H", "quadrupole_coupling_size_MHz": 0.203, "highest_NQR_line_MHz": 0.153}, "H5": {"Vzz_1e21_V_per_m2": 2.92, "asymmetry": 0.02, "isotope": "2H", "quadrupole_coupling_size_MHz": 0.202, "highest_NQR_line_MHz": 0.152}, "In": {"Vzz_1e21_V_per_m2": 2.13, "asymmetry": 0.58, "Vzz_axis": "at 72° to its shortest bond (to O)", "isotope": "115In", "quadrupole_coupling_size_MHz": 39.8, "highest_NQR_line_MHz": 6.44}, "B": {"Vzz_1e21_V_per_m2": 0.25, "asymmetry": 0.71, "isotope": "11B", "quadrupole_coupling_size_MHz": 0.24, "highest_NQR_line_MHz": 0.13}, "P1": {"Vzz_1e21_V_per_m2": 2.82, "asymmetry": 0.46}, "P2": {"Vzz_1e21_V_per_m2": 2.38, "asymmetry": 0.95}, "O1": {"Vzz_1e21_V_per_m2": 9.44, "asymmetry": 0.6, "isotope": "17O", "quadrupole_coupling_size_MHz": 5.85, "highest_NQR_line_MHz": 1.65}, "O2": {"Vzz_1e21_V_per_m2": 10.1, "asymmetry": 0.38, "isotope": "17O", "quadrupole_coupling_size_MHz": 6.25, "highest_NQR_line_MHz": 1.83}, "O3": {"Vzz_1e21_V_per_m2": -14.1, "asymmetry": 0.61, "isotope": "17O", "quadrupole_coupling_size_MHz": 8.74, "highest_NQR_line_MHz": 2.47}, "O4": {"Vzz_1e21_V_per_m2": 9.84, "asymmetry": 0.31, "isotope": "17O", "quadrupole_coupling_size_MHz": 6.09, "highest_NQR_line_MHz": 1.79}, "O5": {"Vzz_1e21_V_per_m2": 12.4, "asymmetry": 0.34, "isotope": "17O", "quadrupole_coupling_size_MHz": 7.68, "highest_NQR_line_MHz": 2.26}, "O6": {"Vzz_1e21_V_per_m2": 12.3, "asymmetry": 0.35, "isotope": "17O", "quadrupole_coupling_size_MHz": 7.59, "highest_NQR_line_MHz": 2.23}, "O7": {"Vzz_1e21_V_per_m2": 10.3, "asymmetry": 0.32, "isotope": "17O", "quadrupole_coupling_size_MHz": 6.37, "highest_NQR_line_MHz": 1.88}, "O8": {"Vzz_1e21_V_per_m2": 11.5, "asymmetry": 0.6, "isotope": "17O", "quadrupole_coupling_size_MHz": 7.13, "highest_NQR_line_MHz": 2.01}, "O9": {"Vzz_1e21_V_per_m2": 9.14, "asymmetry": 0.36, "isotope": "17O", "quadrupole_coupling_size_MHz": 5.66, "highest_NQR_line_MHz": 1.66}}}, "ground_state": {"method": "r²SCAN", "program": "dft", "energy_above_hull_meV_per_atom": 0, "magnetic_order": "none"}, "notes_on_the_results": {"notes": ["By Löwdin's projections, In's p orbital along the axis of Vzz holds 0.36 electrons, and the two across it 0.37 each on average. These counts move charge from anions to cations, so they compare only between sites with like neighbours, and to about 0.03 electron. In our tests an imbalance of under 0.2 electron followed the gradient poorly.", "Where the asymmetry is near 1, Vzz's sign and axis say little."]}, "run_times": {"this_property": ["r²SCAN single point with electric field gradients (38 atoms, 112 k-points): 17 s on 16 vCPUs (AMD EPYC).", "r²SCAN single point (38 atoms, 112 k-points): 22 s on 16 vCPUs (AMD EPYC).", "Together these used 10 vCPU-minutes."]}}